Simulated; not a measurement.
{"formula": "Sc2MnPdC", "space_group": "P4/mmm", "property": "magnetic ground state among collinear orders", "method": {"name": "r²SCAN", "program": "dft", "known_error": "On metals of V to Ni other than oxides and halides in our tests, it told rightly whether a magnet has a net moment or is an antiferromagnet in 82 of 96, made strong magnets' net moments 14% too large on average, and gave moments to 13 of 22 that have no magnetic order. Its competing phases and elements may have used any of our builds. Put on one zero, their energies agreed within 0.13 meV per atom in nine of ten, but about one magnetic run in fifty ended in another state."}, "notes": ["The moments are spins alone, and a site's is that within a sphere whose radius is about 0.4 of its atom's shortest bond.", "Plain r²SCAN's moments in the antiferromagnetic metals that we tested were about right where the measured ones are large, but 1 to 2 μB too high where those are about 2 μB or less. Plain r²SCAN also gives moments, small or large, to many metals that have no magnetic order."], "caution": "Some of these results are doubtful; see the notes after them.", "structure": {"cell": {"a": 4.508, "c": 3.848}, "sites": [["Sc", "2e", 0, 0.5, 0.5], ["Mn", "1a", 0, 0, 0], ["Pd", "1c", 0.5, 0.5, 0], ["C", "1b", 0, 0, 0.5]], "relaxed_in": "r²SCAN", "starting_structure": "a calculated one from the Alexandria database"}, "values": {"magnetic_order": "antiferromagnetic", "kind_of_order_is_decided_in_this_method": true, "net_moment_μB_per_formula_unit": 0.0, "site_moments_μB": {"Mn": [2.87, -2.87]}, "list_of_orders": [{"order": "spins opposed in all of the Mn–Mn pairs at 3.82 Å, none at 4.54 Å and none at 6.42 Å", "energy_meV_per_magnetic_atom": -192}, {"order": "the ground state's order (spins opposed in all of the Mn–Mn pairs at 3.82 Å, half at 4.54 Å and all at 6.42 Å)", "energy_meV_per_magnetic_atom": -182}, {"order": "spins opposed in all of the Mn–Mn pairs at 3.82 Å, 1/4 at 4.54 Å and half at 6.42 Å", "energy_meV_per_magnetic_atom": -182}, {"order": "spins opposed in all of the Mn–Mn pairs at 3.82 Å, half at 4.54 Å and half at 6.42 Å", "energy_meV_per_magnetic_atom": -169}, {"order": "parallel spins", "energy_meV_per_magnetic_atom": 0}]}, "ground_state": {"method": "r²SCAN", "program": "dft", "energy_above_hull_meV_per_atom": 0}, "notes_on_the_results": {"notes": ["By their coarse meshes of k-points, the list's energies can be several meV off.", "Spins are opposed in all of the Mn–Mn pairs at 3.85 Å and in half at 4.51 Å. The spins form alternating (101) layers, 2.9 Å apart.", "This is the lowest state found from nine collinear starts. The list's distances and energies, per Mn, are from rougher runs with fewer k-points, on the structure relaxed from parallel spins. With the two compared states relaxed and with the full k-points, this state lies 195 meV per Mn below parallel spins. The order that is lowest in the list ends 1.3 meV per Mn above this one. The list leaves out further states, from −122 up."]}}